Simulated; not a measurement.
{"formula": "InGa7O12", "space_group": "P-1", "property": "infrared spectrum", "method": {"name": "r²SCAN, from the harmonic vibrations at Γ and the Born charges", "program": "dft", "known_error": "In our tests of r²SCAN on 200 measured infrared and Raman lines of 41 crystals, half of the frequencies were within 1.6% and nine in ten within 7%, soft ones worst, but no intensity was compared with a measurement."}, "notes": ["By symmetry, the optical modes are 60Ag, seen in Raman spectra alone; and 57Au, seen in infrared spectra alone.", "The lines are at their harmonic, transverse frequencies. Stability away from Γ wasn't calculated. Intensities are areas, averaged over directions and for a mole of the formula as it's written. A relative one has the largest as 100, and is null where symmetry forbids the line. Only the main shares of the kinetic energy are given. A line with no motion named may still stretch bonds.", "The remaining notes are on the crystal's structure and ground state.", "The gap in r²SCAN is typically 20 to 30% too narrow, by our tests."], "structure": {"cell": {"a": 7.648, "b": 7.747, "c": 8.508, "alpha": 72.23, "beta": 75.52, "gamma": 67.08}, "sites": [["In", "2i", 0.0227, 0.2895, 0.2882], ["Ga", "2i", 0.0923, 0.0959, 0.7071], ["Ga", "2i", 0.1645, 0.6662, 0.0469], ["Ga", "2i", 0.2274, 0.4593, 0.4589], ["Ga", "2i", 0.2801, 0.0402, 0.0355], ["Ga", "2i", 0.3498, 0.8414, 0.4509], ["Ga", "2i", 0.4175, 0.4071, 0.7948], ["Ga", "2i", 0.4774, 0.2107, 0.2099], ["O", "2i", 0.0352, 0.3173, 0.536], ["O", "2i", 0.0561, 0.2724, 0.0384], ["O", "2i", 0.1259, 0.8711, 0.1334], ["O", "2i", 0.1369, 0.8988, 0.6093], ["O", "2i", 0.2163, 0.4606, 0.6877], ["O", "2i", 0.2259, 0.4456, 0.2201], ["O", "2i", 0.3023, 0.0197, 0.8104], ["O", "2i", 0.3021, 0.0537, 0.2687], ["O", "2i", 0.3708, 0.6182, 0.8786], ["O", "2i", 0.3724, 0.6361, 0.3702], ["O", "2i", 0.4452, 0.2248, 0.4411], ["O", "2i", 0.4649, 0.1912, 0.973]], "relaxed_in": "r²SCAN", "starting_structure": "an ordered model of a disordered alloy, made by putting other elements into a structure from the Materials Project or the Crystallography Open Database and relaxing it with the learned potential PET-OMat"}, "values": {"infrared_active_lines": 57, "strongest_line_cm-1": 566, "its_intensity_km_per_mol": 2537, "total_intensity_km_per_mol": 12736, "highest_polar_longitudinal_frequency_cm-1": 786, "lines": [{"frequency_cm-1": 90, "symmetry": "Ag", "relative_intensity": null, "raman_active": true, "kinetic_energy": "In 52%, Ga 39%"}, {"frequency_cm-1": 110, "symmetry": "Ag", "relative_intensity": null, "raman_active": true, "kinetic_energy": "Ga 82%, O 15%"}, {"frequency_cm-1": 114, "symmetry": "Au", "relative_intensity": 0, "raman_active": false, "kinetic_energy": "Ga 52%, In 37%"}, {"frequency_cm-1": 120, "symmetry": "Ag", "relative_intensity": null, "raman_active": true, "kinetic_energy": "Ga 47%, In 44%"}, {"frequency_cm-1": 125, "symmetry": "Ag", "relative_intensity": null, "raman_active": true, "kinetic_energy": "Ga 67%, In 20%"}, {"frequency_cm-1": 131, "symmetry": "Au", "relative_intensity": 0, "raman_active": false, "kinetic_energy": "Ga 73%"}, {"frequency_cm-1": 132, "symmetry": "Ag", "relative_intensity": null, "raman_active": true, "kinetic_energy": "Ga 50%, In 40%"}, {"frequency_cm-1": 135, "symmetry": "Ag", "relative_intensity": null, "raman_active": true, "kinetic_energy": "Ga 73%"}, {"frequency_cm-1": 137, "symmetry": "Au", "relative_intensity": 0, "raman_active": false, "kinetic_energy": "Ga 79%, O 15%"}, {"frequency_cm-1": 144, "symmetry": "Au", "relative_intensity": 1, "raman_active": false, "kinetic_energy": "Ga 56%, In 22%, O 22%"}, {"frequency_cm-1": 145, "symmetry": "Ag", "relative_intensity": null, "raman_active": true, "kinetic_energy": "Ga 83%"}, {"frequency_cm-1": 146, "symmetry": "Au", "relative_intensity": 0, "raman_active": false, "kinetic_energy": "Ga 62%, In 24%"}, {"frequency_cm-1": 150, "symmetry": "Au", "relative_intensity": 0, "raman_active": false, "kinetic_energy": "Ga 61%, O 25%"}, {"frequency_cm-1": 151, "symmetry": "Ag", "relative_intensity": null, "raman_active": true, "kinetic_energy": "Ga 64%, O 34%"}, {"frequency_cm-1": 153, "symmetry": "Au", "relative_intensity": 0, "raman_active": false, "kinetic_energy": "Ga 79%"}, {"frequency_cm-1": 154, "symmetry": "Ag", "relative_intensity": null, "raman_active": true, "kinetic_energy": "Ga 77%, O 15%"}, {"frequency_cm-1": 159, "symmetry": "Ag", "relative_intensity": null, "raman_active": true, "kinetic_energy": "Ga 83%"}, {"frequency_cm-1": 165, "symmetry": "Au", "relative_intensity": 0, "raman_active": false, "kinetic_energy": "Ga 56%, O 23%, In 21%"}, {"frequency_cm-1": 169, "symmetry": "Ag", "relative_intensity": null, "raman_active": true, "kinetic_energy": "Ga 89%"}, {"frequency_cm-1": 171, "symmetry": "Ag", "relative_intensity": null, "raman_active": true, "kinetic_energy": "Ga 77%"}, {"frequency_cm-1": 174, "symmetry": "Au", "relative_intensity": 0, "raman_active": false, "kinetic_energy": "Ga 78%, O 17%"}, {"frequency_cm-1": 177, "symmetry": "Au", "relative_intensity": 0, "raman_active": false, "kinetic_energy": "Ga 69%, O 16%, In 15%"}, {"frequency_cm-1": 180, "symmetry": "Ag", "relative_intensity": null, "raman_active": true, "kinetic_energy": "Ga 79%, O 21%"}, {"frequency_cm-1": 191, "symmetry": "Ag", "relative_intensity": null, "raman_active": true, "kinetic_energy": "O 47%, Ga 47%"}, {"frequency_cm-1": 192, "symmetry": "Au", "relative_intensity": 1, "raman_active": false, "kinetic_energy": "Ga 75%, O 21%"}, {"frequency_cm-1": 194, "symmetry": "Ag", "relative_intensity": null, "raman_active": true, "kinetic_energy": "Ga 73%, O 25%"}, {"frequency_cm-1": 196, "symmetry": "Au", "relative_intensity": 10, "raman_active": false, "kinetic_energy": "O 65%, Ga 33%"}, {"frequency_cm-1": 205, "symmetry": "Ag", "relative_intensity": null, "raman_active": true, "kinetic_energy": "Ga 84%"}, {"frequency_cm-1": 207, "symmetry": "Au", "relative_intensity": 0, "raman_active": false, "kinetic_energy": "Ga 77%, O 17%"}, {"frequency_cm-1": 209, "symmetry": "Ag", "relative_intensity": null, "raman_active": true, "kinetic_energy": "Ga 73%, O 20%"}, {"frequency_cm-1": 216, "symmetry": "Au", "relative_intensity": 22, "raman_active": false, "kinetic_energy": "O 87%"}, {"frequency_cm-1": 226, "symmetry": "Au", "relative_intensity": 0, "raman_active": false, "kinetic_energy": "Ga 75%, O 20%"}, {"frequency_cm-1": 233, "symmetry": "Au", "relative_intensity": 1, "raman_active": false, "kinetic_energy": "Ga 57%, O 36%"}, {"frequency_cm-1": 235, "symmetry": "Ag", "relative_intensity": null, "raman_active": true, "kinetic_energy": "Ga 67%, O 26%"}, {"frequency_cm-1": 245, "symmetry": "Au", "relative_intensity": 2, "raman_active": false, "kinetic_energy": "Ga 79%, O 18%"}, {"frequency_cm-1": 247, "symmetry": "Ag", "relative_intensity": null, "raman_active": true, "kinetic_energy": "Ga 79%, O 18%"}, {"frequency_cm-1": 248, "symmetry": "Au", "relative_intensity": 25, "raman_active": false, "kinetic_energy": "Ga 50%, O 45%"}, {"frequency_cm-1": 260, "symmetry": "Ag", "relative_intensity": null, "raman_active": true, "kinetic_energy": "Ga 53%, O 39%"}, {"frequency_cm-1": 261, "symmetry": "Au", "relative_intensity": 1, "raman_active": false, "kinetic_energy": "Ga 51%, O 42%"}, {"frequency_cm-1": 264, "symmetry": "Ag", "relative_intensity": null, "raman_active": true, "kinetic_energy": "O 60%, Ga 38%"}, {"frequency_cm-1": 265, "symmetry": "Au", "relative_intensity": 1, "raman_active": false, "kinetic_energy": "Ga 62%, O 28%"}, {"frequency_cm-1": 274, "symmetry": "Au", "relative_intensity": 0, "raman_active": false, "kinetic_energy": "Ga 75%, O 24%"}, {"frequency_cm-1": 274, "symmetry": "Au", "relative_intensity": 1, "raman_active": false, "kinetic_energy": "Ga 59%, O 36%"}, {"frequency_cm-1": 278, "symmetry": "Ag", "relative_intensity": null, "raman_active": true, "kinetic_energy": "Ga 73%, O 26%"}, {"frequency_cm-1": 287, "symmetry": "Au", "relative_intensity": 2, "raman_active": false, "kinetic_energy": "O 50%, Ga 48%"}, {"frequency_cm-1": 292, "symmetry": "Ag", "relative_intensity": null, "raman_active": true, "kinetic_energy": "Ga 56%, O 40%"}, {"frequency_cm-1": 298, "symmetry": "Ag", "relative_intensity": null, "raman_active": true, "kinetic_energy": "Ga 51%, O 46%"}, {"frequency_cm-1": 298, "symmetry": "Au", "relative_intensity": 33, "raman_active": false, "kinetic_energy": "O 79%, Ga 19%"}, {"frequency_cm-1": 302, "symmetry": "Ag", "relative_intensity": null, "raman_active": true, "kinetic_energy": "O 50%, Ga 39%"}, {"frequency_cm-1": 304, "symmetry": "Au", "relative_intensity": 4, "raman_active": false, "kinetic_energy": "Ga 61%, O 36%"}, {"frequency_cm-1": 310, "symmetry": "Au", "relative_intensity": 2, "raman_active": false, "kinetic_energy": "O 78%, Ga 21%"}, {"frequency_cm-1": 319, "symmetry": "Ag", "relative_intensity": null, "raman_active": true, "kinetic_energy": "O 76%, Ga 24%"}, {"frequency_cm-1": 323, "symmetry": "Au", "relative_intensity": 3, "raman_active": false, "kinetic_energy": "O 74%, Ga 26%"}, {"frequency_cm-1": 323, "symmetry": "Ag", "relative_intensity": null, "raman_active": true, "kinetic_energy": "O 73%, Ga 26%"}, {"frequency_cm-1": 324, "symmetry": "Ag", "relative_intensity": null, "raman_active": true, "kinetic_energy": "O 50%, Ga 50%"}, {"frequency_cm-1": 336, "symmetry": "Au", "relative_intensity": 0, "raman_active": false, "kinetic_energy": "Ga 50%, O 45%"}, {"frequency_cm-1": 336, "symmetry": "Ag", "relative_intensity": null, "raman_active": true, "kinetic_energy": "O 62%, Ga 34%"}, {"frequency_cm-1": 343, "symmetry": "Au", "relative_intensity": 15, "raman_active": false, "kinetic_energy": "Ga 63%, O 33%"}, {"frequency_cm-1": 345, "symmetry": "Ag", "relative_intensity": null, "raman_active": true, "kinetic_energy": "O 84%, Ga 15%"}, {"frequency_cm-1": 348, "symmetry": "Au", "relative_intensity": 4, "raman_active": false, "kinetic_energy": "O 69%, Ga 27%"}, {"frequency_cm-1": 350, "symmetry": "Ag", "relative_intensity": null, "raman_active": true, "kinetic_energy": "O 69%, Ga 25%"}, {"frequency_cm-1": 358, "symmetry": "Ag", "relative_intensity": null, "raman_active": true, "kinetic_energy": "Ga 53%, O 38%"}, {"frequency_cm-1": 377, "symmetry": "Au", "relative_intensity": 4, "raman_active": false, "kinetic_energy": "O 78%, Ga 21%", "motion": "stretches Ga–O"}, {"frequency_cm-1": 381, "symmetry": "Ag", "relative_intensity": null, "raman_active": true, "kinetic_energy": "O 82%, Ga 17%", "motion": "stretches Ga–O"}, {"frequency_cm-1": 391, "symmetry": "Au", "relative_intensity": 1, "raman_active": false, "kinetic_energy": "O 80%, Ga 20%"}, {"frequency_cm-1": 398, "symmetry": "Ag", "relative_intensity": null, "raman_active": true, "kinetic_energy": "O 84%, Ga 15%"}, {"frequency_cm-1": 399, "symmetry": "Ag", "relative_intensity": null, "raman_active": true, "kinetic_energy": "O 87%"}, {"frequency_cm-1": 404, "symmetry": "Ag", "relative_intensity": null, "raman_active": true, "kinetic_energy": "O 92%"}, {"frequency_cm-1": 408, "symmetry": "Au", "relative_intensity": 14, "raman_active": false, "kinetic_energy": "O 88%"}, {"frequency_cm-1": 413, "symmetry": "Au", "relative_intensity": 66, "raman_active": false, "kinetic_energy": "O 89%", "motion": "stretches Ga–O"}, {"frequency_cm-1": 427, "symmetry": "Au", "relative_intensity": 4, "raman_active": false, "kinetic_energy": "O 96%"}, {"frequency_cm-1": 432, "symmetry": "Ag", "relative_intensity": null, "raman_active": true, "kinetic_energy": "O 96%"}, {"frequency_cm-1": 442, "symmetry": "Au", "relative_intensity": 15, "raman_active": false, "kinetic_energy": "O 91%", "motion": "stretches Ga–O"}, {"frequency_cm-1": 446, "symmetry": "Ag", "relative_intensity": null, "raman_active": true, "kinetic_energy": "O 94%", "motion": "stretches Ga–O"}, {"frequency_cm-1": 453, "symmetry": "Au", "relative_intensity": 62, "raman_active": false, "kinetic_energy": "O 88%", "motion": "stretches Ga–O"}, {"frequency_cm-1": 454, "symmetry": "Ag", "relative_intensity": null, "raman_active": true, "kinetic_energy": "O 88%"}, {"frequency_cm-1": 456, "symmetry": "Au", "relative_intensity": 7, "raman_active": false, "kinetic_energy": "O 92%"}, {"frequency_cm-1": 464, "symmetry": "Ag", "relative_intensity": null, "raman_active": true, "kinetic_energy": "O 93%"}, {"frequency_cm-1": 477, "symmetry": "Ag", "relative_intensity": null, "raman_active": true, "kinetic_energy": "O 89%", "motion": "stretches Ga–O"}, {"frequency_cm-1": 503, "symmetry": "Ag", "relative_intensity": null, "raman_active": true, "kinetic_energy": "O 90%", "motion": "stretches Ga–O"}, {"frequency_cm-1": 512, "symmetry": "Au", "relative_intensity": 0, "raman_active": false, "kinetic_energy": "O 92%", "motion": "stretches Ga–O"}, {"frequency_cm-1": 523, "symmetry": "Au", "relative_intensity": 0, "raman_active": false, "kinetic_energy": "O 91%"}, {"frequency_cm-1": 536, "symmetry": "Au", "relative_intensity": 2, "raman_active": false, "kinetic_energy": "O 92%", "motion": "stretches Ga–O"}, {"frequency_cm-1": 546, "symmetry": "Ag", "relative_intensity": null, "raman_active": true, "kinetic_energy": "O 94%", "motion": "stretches Ga–O"}, {"frequency_cm-1": 566, "symmetry": "Au", "relative_intensity": 100, "raman_active": false, "kinetic_energy": "O 87%", "motion": "stretches Ga–O"}, {"frequency_cm-1": 568, "symmetry": "Ag", "relative_intensity": null, "raman_active": true, "kinetic_energy": "O 94%", "motion": "stretches Ga–O"}, {"frequency_cm-1": 579, "symmetry": "Ag", "relative_intensity": null, "raman_active": true, "kinetic_energy": "O 93%", "motion": "stretches Ga–O"}, {"frequency_cm-1": 586, "symmetry": "Au", "relative_intensity": 2, "raman_active": false, "kinetic_energy": "O 90%", "motion": "stretches Ga–O"}, {"frequency_cm-1": 594, "symmetry": "Au", "relative_intensity": 0, "raman_active": false, "kinetic_energy": "O 90%", "motion": "stretches Ga–O"}, {"frequency_cm-1": 598, "symmetry": "Ag", "relative_intensity": null, "raman_active": true, "kinetic_energy": "O 89%", "motion": "stretches Ga–O"}, {"frequency_cm-1": 603, "symmetry": "Ag", "relative_intensity": null, "raman_active": true, "kinetic_energy": "O 89%", "motion": "stretches Ga–O"}, {"frequency_cm-1": 604, "symmetry": "Au", "relative_intensity": 2, "raman_active": false, "kinetic_energy": "O 89%", "motion": "stretches Ga–O"}, {"frequency_cm-1": 608, "symmetry": "Ag", "relative_intensity": null, "raman_active": true, "kinetic_energy": "O 90%", "motion": "stretches Ga–O"}, {"frequency_cm-1": 616, "symmetry": "Ag", "relative_intensity": null, "raman_active": true, "kinetic_energy": "O 89%", "motion": "stretches Ga–O"}, {"frequency_cm-1": 634, "symmetry": "Ag", "relative_intensity": null, "raman_active": true, "kinetic_energy": "O 86%", "motion": "stretches Ga–O"}, {"frequency_cm-1": 642, "symmetry": "Au", "relative_intensity": 6, "raman_active": false, "kinetic_energy": "O 95%", "motion": "stretches Ga–O"}, {"frequency_cm-1": 646, "symmetry": "Au", "relative_intensity": 31, "raman_active": false, "kinetic_energy": "O 89%", "motion": "stretches Ga–O"}, {"frequency_cm-1": 648, "symmetry": "Ag", "relative_intensity": null, "raman_active": true, "kinetic_energy": "O 91%", "motion": "stretches Ga–O"}, {"frequency_cm-1": 649, "symmetry": "Ag", "relative_intensity": null, "raman_active": true, "kinetic_energy": "O 93%", "motion": "stretches Ga–O"}, {"frequency_cm-1": 649, "symmetry": "Au", "relative_intensity": 9, "raman_active": false, "kinetic_energy": "O 93%", "motion": "stretches Ga–O"}, {"frequency_cm-1": 660, "symmetry": "Au", "relative_intensity": 2, "raman_active": false, "kinetic_energy": "O 94%", "motion": "stretches Ga–O"}, {"frequency_cm-1": 662, "symmetry": "Ag", "relative_intensity": null, "raman_active": true, "kinetic_energy": "O 94%", "motion": "stretches Ga–O"}, {"frequency_cm-1": 668, "symmetry": "Au", "relative_intensity": 20, "raman_active": false, "kinetic_energy": "O 95%", "motion": "stretches Ga–O"}, {"frequency_cm-1": 668, "symmetry": "Ag", "relative_intensity": null, "raman_active": true, "kinetic_energy": "O 92%", "motion": "stretches Ga–O"}, {"frequency_cm-1": 687, "symmetry": "Au", "relative_intensity": 0, "raman_active": false, "kinetic_energy": "O 93%", "motion": "stretches Ga–O"}, {"frequency_cm-1": 687, "symmetry": "Ag", "relative_intensity": null, "raman_active": true, "kinetic_energy": "O 93%", "motion": "stretches Ga–O"}, {"frequency_cm-1": 698, "symmetry": "Au", "relative_intensity": 0, "raman_active": false, "kinetic_energy": "O 93%", "motion": "stretches Ga–O"}, {"frequency_cm-1": 703, "symmetry": "Au", "relative_intensity": 0, "raman_active": false, "kinetic_energy": "O 93%", "motion": "stretches Ga–O"}, {"frequency_cm-1": 716, "symmetry": "Ag", "relative_intensity": null, "raman_active": true, "kinetic_energy": "O 95%", "motion": "stretches Ga–O"}, {"frequency_cm-1": 723, "symmetry": "Ag", "relative_intensity": null, "raman_active": true, "kinetic_energy": "O 92%", "motion": "stretches Ga–O"}, {"frequency_cm-1": 726, "symmetry": "Au", "relative_intensity": 9, "raman_active": false, "kinetic_energy": "O 95%", "motion": "stretches Ga–O"}, {"frequency_cm-1": 731, "symmetry": "Au", "relative_intensity": 0, "raman_active": false, "kinetic_energy": "O 95%", "motion": "stretches Ga–O"}, {"frequency_cm-1": 734, "symmetry": "Ag", "relative_intensity": null, "raman_active": true, "kinetic_energy": "O 97%", "motion": "stretches Ga–O"}, {"frequency_cm-1": 746, "symmetry": "Au", "relative_intensity": 8, "raman_active": false, "kinetic_energy": "O 94%", "motion": "stretches Ga–O"}, {"frequency_cm-1": 750, "symmetry": "Au", "relative_intensity": 0, "raman_active": false, "kinetic_energy": "O 92%", "motion": "stretches Ga–O"}, {"frequency_cm-1": 752, "symmetry": "Ag", "relative_intensity": null, "raman_active": true, "kinetic_energy": "O 95%", "motion": "stretches Ga–O"}, {"frequency_cm-1": 760, "symmetry": "Ag", "relative_intensity": null, "raman_active": true, "kinetic_energy": "O 93%", "motion": "stretches Ga–O"}]}, "ground_state": {"method": "r²SCAN", "program": "dft", "energy_above_hull_meV_per_atom": 7, "magnetic_order": "none"}, "notes_on_the_results": {"notes": ["The Born charges, as means over directions and each element's atoms, are 3.28 for In, 3.07 for Ga and −2.06 for O."]}, "run_times": {"this_property": ["r²SCAN DFPT Γ-point phonons, permittivity and Born charges with their ground state (40 atoms, 48 k-points, 48-point k-mesh for the density and further k-points of its own for the field's response): 7.9 min on 16 vCPUs (AMD EPYC)."]}}